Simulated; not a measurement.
{"formula": "CoPt15Zn4", "space_group": "P4/mmm", "property": "Bader charges", "method": {"name": "r²SCAN, with Bader's analysis of the density", "program": "our DFT code", "known_error": "In our tests on over 100 crystals, our DFT code's and VASP's mean charges of an element differed by 0.01 e in the median, and by about 0.3 e at most, in perchlorates, where our DFT code's match a calculation with all the electrons."}, "notes": ["A Bader charge is not an oxidation state: in a salt it's usually smaller, and in an alloy it also counts how the atoms share the space.", "Our own script averages the atoms' charges, and gives any maximum of the density on a bond between two like atoms of a non-metal or metalloid to those atoms.", "Electrons between the atoms, as in an electride, count as an atom's unless the density has a maximum there.", "The values leave out spin–orbit coupling.", "The remaining notes are on the crystal's structure and ground state.", "r²SCAN puts the magnetic metals Cr, Fe and Co too low in energy beside many of their compounds, so one that has been made can seem unstable, most of all where that element is among its competing phases.", "r²SCAN can give a metal moments that are too large, or that the real one lacks, and can choose the wrong order."], "values": {"mean_charges_e": {"Co": 0.8, "Pt": -0.27, "Zn": 0.81}, "mean_basin_volumes_Å3": {"Co": 9.7, "Pt": 16.4, "Zn": 9.7}}, "structure": {"cell": {"a": 3.886, "c": 19.477}, "sites": [["Co", "1a", 0, 0, 0], ["Pt", "1c", 0.5, 0.5, 0], ["Pt", "2e", 0, 0.5, 0.5], ["Pt", "2h", 0.5, 0.5, 0.1987], ["Pt", "2h", 0.5, 0.5, 0.3995], ["Pt", "4i", 0, 0.5, 0.0983], ["Pt", "4i", 0, 0.5, 0.2993], ["Zn", "2g", 0, 0, 0.2], ["Zn", "2g", 0, 0, 0.3997]], "relaxed_in": "r²SCAN", "starting_structure": "a calculated one from the Alexandria database"}, "ground_state": {"method": "r²SCAN", "program": "our DFT code", "energy_above_hull_meV_per_atom": 1, "magnetic_order": "antiferromagnetic"}, "run_times": {"this_property": ["Our DFT code, r²SCAN single point with Bader charges (40 atoms, 256 k-points, spin-polarised): 11 min on 16 vCPUs (Intel Xeon)."]}}